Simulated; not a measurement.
{"formula": "Sn2TeI2", "space_group": "R-3m", "property": "band gap", "method": {"name": "HSE06, without phonons or spin–orbit coupling, but for the values that name the coupling", "program": "dft", "known_error": "In our tests on 150 semiconductors to which it gave 1 to 4 eV, HSE06 missed the measured gap by 0.3 eV on average, and was up to about 1 eV too narrow in ionic ones."}, "notes": ["The change that spin–orbit coupling makes to the gap is from HSE06 made self-consistent with it.", "In our tests on 16 gaps under 4 eV, HSE06 with the coupling was 0.2 eV narrower than measured on average, and it can be 1 eV narrower in an ionic crystal."], "structure": {"cell": {"a": 4.474, "c": 32.076}, "sites": [["Sn", "6c", 0, 0, 0.3907], ["Te", "3a", 0, 0, 0], ["I", "6c", 0, 0, 0.2178]], "relaxed_in": "r²SCAN+rVV10", "starting_structure": "a calculated one, made by putting other elements into a structure from the Materials Project or the Crystallography Open Database and relaxing it with the learned potential PET-OMat"}, "values": {"band_gap_eV": 1.24, "gap_type": "direct", "valence_top_at": "Γ", "conduction_bottom_at": "Γ", "least_direct_gap_eV": 1.24, "band_gap_with_spin_orbit_eV": 1.05, "least_direct_gap_with_spin_orbit_eV": 1.05}, "ground_state": {"method": "r²SCAN+rVV10", "program": "dft", "energy_above_hull_meV_per_atom": 13, "band_gap_eV": 1.02, "band_gap_with_spin_orbit_eV": 0.84, "magnetic_order": "none"}, "run_times": {"this_property": ["HSE06 single point with band energies (5 atoms, 100 k-points, bands at 4 k-points): 16 s on 16 vCPUs (AMD EPYC).", "HSE06 single point (5 atoms, 25 k-points): 4 s on 16 vCPUs (AMD EPYC).", "HSE06+SOC single point (5 atoms, 25 k-points): 18 s on 16 vCPUs (AMD EPYC).", "Together these used 10 vCPU-minutes."]}}